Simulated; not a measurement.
{"formula": "Cd2Sn2SbP3", "space_group": "C2", "property": "point defect", "of": {"defect": "P on Sb's site"}, "method": {"name": "DD-RSH-CAM supercell at one k-point, with the atoms held where r²SCAN+rVV10 left them after a search in PBEsol, and corrected for its size", "program": "VASP 6.6.1, with our DFT code for the band gap and the permittivities, and pydefect 0.10.1 for the correction"}, "notes": ["Those differ slightly, which adds to the error of any difference between the runs, and can by itself fail a check.", "An electron that might trap itself beside it wasn't sought. Only the nearest neighbours are listed, so longer bonds may be left out."], "caution": "Some of these results are doubtful; see the notes after them.", "values": {"host_band_gap_eV": 0.79, "stable_charges": [0], "transition_levels": []}, "structure": {"cell": {"a": 13.273, "b": 6.029, "c": 6.097, "beta": 116.65}, "sites": [["Cd", "4c", 0.1358, 0, 0.8632], ["Sn", "4c", 0.1286, 0.5332, 0.3909], ["Sb", "2a", 0, 0.2603, 0], ["P", "2b", 0, 0.7672, 0.5], ["P", "4c", 0.2505, 0.2739, 0.7393]], "relaxed_in": "r²SCAN+rVV10", "starting_structure": "a calculated one from the Open Quantum Materials Database"}, "ground_state": {"method": "r²SCAN+rVV10", "program": "our DFT code", "energy_above_hull_meV_per_atom": 25, "magnetic_order": "none"}, "notes_on_the_results": {"notes": ["Charges from +2 to −2 were calculated, in a supercell of 48 atoms whose images lie 11.3 Å apart. There, at one mean-value k-point, away from Γ, VASP relaxed 17 defect structures with PBEsol, and then, with r²SCAN+rVV10, the best at each charge that the defect held. A relaxation stops, often at its first step in the second functional, once it is predicted to gain under 4 meV more in the first or 8 meV in the second, and that gain is counted. One that runs out of steps may have up to 50 meV left. The size correction (after Kumagai and Oba) uses a static permittivity of 13.3 to 14.7 by axis, from our DFT code's perturbation theory with r²SCAN. That functional gives this crystal a direct gap of only 0.48 eV, so the permittivity is a rough one, from a coarse k-mesh that avoids the points of high symmetry.", "VASP then ran DD-RSH-CAM on one of the defect's structures and on the perfect cell, with the atoms held. Those are the states that were stable in r²SCAN or might become so, and the hybrid hasn't tested any other charge. The valence-band top is the perfect cell's highest level, moved by r²SCAN's step from its k-point to the true top, and the gap of 0.8 eV is DD-RSH-CAM's by our DFT code. These values leave out spin–orbit coupling, which narrows the ground state's gap by 0.05 eV. DD-RSH-CAM's share of exact exchange falls from 100% at short range to 8% at long range, which is the inverse of the crystal's electronic permittivity, and is half way between at 0.4 Å.", "The defect is neutral at every Fermi level, with no level found in the gap. No positive state was found to be stable in the gap. No negative state was found to be stable in the gap.", "Counting from the valence-band top, the study from r²SCAN+rVV10's energies, in HSE06's gap of 0.8 eV, has no level in the gap.", "At a charge of 0, it has 2 Sn at 2.55 Å and 2 Cd at 2.59 Å, where Sb had 2 Sn at 2.77 Å and 2 Cd at 2.78 Å.", "The remaining notes are on the crystal's structure and ground state.", "In r²SCAN+rVV10, a gap as narrow as this crystal's is often half the real one, or less."], "on_the_method": {"known_error": "This sort of defect wasn't checked systematically, but donors' levels deeper than 0.1 eV were 0.4 eV from measured ones on average, and anion vacancies' 0.2 eV."}}, "run_times": {"this_property": ["Our DFT code, r²SCAN DFPT permittivity and Born charges with their ground state (8 atoms, 200 k-points, further k-points of its own for the field's response): 3.2 min on 16 vCPUs (AMD EPYC).", "Our DFT code, RPA@r²SCAN dielectric matrix at one q-point with its ground state (8 atoms, 4 k-points, 910 empty bands, 150 eV screening cutoff): 14 s on 16 vCPUs (AMD EPYC).", "Our DFT code, DD-RSH-CAM single point (8 atoms, 75 k-points): 59 s on 16 vCPUs (AMD EPYC).", "Our DFT code, DD-RSH-CAM's screened stand-in single point with band energies (8 atoms, 75 k-points, bands at 1 k-point): 69 s on 16 vCPUs (AMD EPYC).", "Our DFT code, r²SCAN single point, 2 runs (8 atoms): 21 s (50 k-points) and 29 s (200 k-points) on 4 vCPUs.", "Our DFT code, r²SCAN single point with band energies, 2 runs (8 atoms, 120 k-points): 11 s (bands at 5 k-points) and 71 s (bands at 180 k-points) on 4 vCPUs.", "Our DFT code, HSE06 single point with band energies (8 atoms, 75 k-points, bands at 1 k-point): 83 s on 16 vCPUs (AMD EPYC).", "Our DFT code, r²SCAN single point with band energies (8 atoms, 5×5×5 k-mesh, bands at 4 k-points): 10 s on 4 vCPUs (AMD EPYC 9R45).", "Our DFT code, r²SCAN DFPT permittivity and Born charges with their ground state (8 atoms, 48 k-points): 8.2 min on 4 vCPUs (Intel Xeon Platinum 8488C).", "Our DFT code, r²SCAN DFPT Γ-point phonons with their ground state (8 atoms, 48 k-points): 40 min on 4 vCPUs (Intel Xeon 6975P-C).", "pydefect, finite-size charge corrections, 15 runs: 2 to 3 s each on 4 vCPUs (AMD EPYC), summing to 35 s.", "Its runs, timed or not, include those on the perfect crystal, and the semilocal search for the defect's structures."]}}